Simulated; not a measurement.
{"formula": "YAl3", "space_group": "P6_3/mmc", "property": "relaxed structure and ground state", "method": {"name": "r²SCAN", "program": "VASP 6.6.1", "in_general": "The crystal is relaxed with density functional theory in VASP, a plane-wave PAW code, using r²SCAN, a meta-GGA functional, with spin. DFT starts from a learned potential's guess (PET-MAD or PET-OMat) where that lies near the starting structure, and from the starting structure too where the guess goes far. A few collinear magnetic orders are tried wherever a moment survives, and the relaxation keeps the starting symmetry unless such an order lowers it. All this is at 0 K, for perfectly ordered crystals, without zero-point energy, spin–orbit coupling, a Hubbard U or long-range dispersion forces. VASP gives the energies, forces and stresses, and our own optimiser moves the atoms and the cell, with the stress corrected for the finite cutoff."}, "structure": {"cell": {"a": 6.311, "c": 4.541}, "sites": [["Y", "2c", "1/3", "2/3", 0.25], ["Al", "6h", 0.8551, 0.7102, 0.25]], "relaxed_in": "r²SCAN", "starting_structure": "a calculated one from the Materials Project", "before_relaxation": {"space_group": "P6_3/mmc", "cell": {"a": 6.266, "c": 4.595}, "sites": [["Y", "2c", "1/3", "2/3", 0.25], ["Al", "6h", 0.8548, 0.7096, 0.25]]}}, "values": {"volume_Å3_per_atom": 19.58, "density_g_per_cm3": 3.6, "formation_energy_eV_per_atom": -0.468, "cohesive_energy_eV_per_atom": 4.2, "band_gap_eV": 0.0, "magnetic_order": "none"}, "notes_on_the_results": {"notes": ["Relaxed YAl₃: space group P6_3/mmc, 8 atoms in the primitive cell, 19.58 Å³ per atom, 3.60 g/cm³", "Neighbours: Y has 12 Al (6 at 3.07 and 6 at 3.16 Å) [distorted anticuboctahedron]. Al has 6 Al (2 at 2.74 and 4 at 2.77 Å) and 4 Y (2 at 3.07 and 2 at 3.16 Å).", "Formation energy: −0.468 eV per atom, from hcp Y (space group P6_3/mmc, ferromagnetic in r²SCAN, unlike the real metal; the moments lower it by about 40 meV per atom) and fcc Al (space group Fm-3m).", "Cohesive energy: 4.20 eV per atom, from free atoms. The elements' own are Y 4.13, Al 3.60.", "Magnetism: no moments survive from a start with parallel spins.", "Band gap (r²SCAN): none, so it is a metal. The density of states at the Fermi level, averaged over about 0.1 eV, is 0.30 per eV per atom."]}, "run_times": {"this_calculation": ["VASP, r²SCAN single point, 2 runs (8 atoms): 38 s (36 k-points, spin-polarised, light settings) and 63 s (441 k-points) on 4 vCPUs (Intel Xeon).", "The learned potential PET-OMat, finite-difference Hessian to precondition DFT's relaxation, 2 runs (8 atoms): 10 to 13 s each on 4 vCPUs.", "VASP, r²SCAN relaxation (8 atoms, 175 k-points, 3 steps): 2.8 min on 4 vCPUs (Intel Xeon).", "VASP, r²SCAN relaxation (8 atoms, 441 k-points, 4 steps): 3.1 min on 16 vCPUs (AMD EPYC).", "VASP, r²SCAN single point with band energies (8 atoms, 441 k-points, bands at 96 k-points): 3.3 min on 4 vCPUs (Intel Xeon).", "Together these used 82 vCPU-minutes."]}}